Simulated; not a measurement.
{"formula": "NaGaSeS", "space_group": "I2_12_12_1", "property": "relaxed structure and formation energy", "method": {"name": "r²SCAN+rVV10", "program": "dft"}, "notes": ["A learned potential took the relaxation's first steps, and DFT finished it. No distortion of lower symmetry was looked for, except any that an order of spins or orbitals brings, so the crystal may be unstable against one.", "The hull is built from a list of measured and predicted phases of these elements, in the same method. Most of those were relaxed by a learned potential and then loosely by DFT, which in a few left the potential's cell as it was.", "The formation energy is relative to bcc Na, α-Ga, trigonal Se and orthorhombic S₈.", "Our list of phases has no other structure of this formula, so none was compared.", "The gap in r²SCAN+rVV10 is typically 20 to 30% too narrow, by our tests."], "structure": {"cell": {"a": 6.406, "b": 6.558, "c": 9.104}, "sites": [["Na", "4c", 0, 0.25, 0.0983], ["Ga", "4c", 0, 0.25, 0.6198], ["Se", "4a", 0.7006, 0, 0.25], ["S", "4b", 0.25, 0.9333, 0]], "relaxed_in": "r²SCAN+rVV10", "before_relaxation": {"source": "a calculated one from the Open Quantum Materials Database", "space_group": "I2_12_12_1", "cell": {"a": 6.388, "b": 6.519, "c": 9.734}, "sites": [["Na", "4c", 0, 0.25, 0.1084], ["Ga", "4c", 0, 0.25, 0.619], ["Se", "4a", 0.6993, 0, 0.25], ["S", "4b", 0.25, 0.9335, 0]]}}, "values": {"formation_energy_eV_per_atom": -1.06, "energy_above_hull_meV_per_atom": 7, "cohesive_energy_eV_per_atom": 3.55, "band_gap_eV": 2.79, "gap_is_direct": true, "least_direct_gap_eV": 2.79, "density_g_per_cm3": 3.54, "volume_Å3_per_atom": 23.91, "magnetic_order": "none", "dimensions_of_bonding": 3, "is_polar": false, "nearest_neighbours_Å": {"Ga–S": 2.28, "Ga–Se": 2.4, "Na–S": 2.77}, "neighbours": {"Na": "2 S at 2.77 Å and 2 Se at 2.88 Å [NaS₂Se₂, with angles of 97, 101, 123 and 142°]", "Ga": "2 S at 2.28 Å and 2 Se at 2.40 Å [GaS₂Se₂ tetrahedron, angles 103 to 123°]", "Se": "2 Ga at 2.40 Å (115° apart) and 2 Na at 2.88 Å", "S": "2 Ga at 2.28 Å (116° apart) and 2 Na at 2.77 Å"}, "shortest_distances_of_other_pairs_Å": {"Na–Na": 3.67, "Na–Ga": 3.83, "Ga–Ga": 3.88}, "lowest_mixture_of_other_formulas": [{"formula": "NaGaS2", "space_group": "I-42d", "share_of_atoms": 0.5, "formation_energy_eV_per_atom": -1.128, "structure_is_by_analogy": true}, {"formula": "NaGaSe2", "space_group": "Cc", "share_of_atoms": 0.5, "formation_energy_eV_per_atom": -1.006, "structure_is_by_analogy": true}], "energy_above_that_mixture_meV_per_atom": 7}, "notes_on_the_results": {"notes": ["Through its 2 Se and 2 S, Na shares corners with 4 Na (Na–S/Se–Na 83 to 96°) and 8 Ga. Through its 2 Se and 2 S, Ga shares corners with 8 Na and 4 Ga (Ga–S/Se–Ga 115 to 116°).", "No moments survive from a start with parallel spins.", "The band gap is direct, at Γ."], "on_the_method": {"known_error": "On compounds with a large volume per atom in our tests, it missed measured formation enthalpies by 0.06 eV per atom and volumes by 1.7% on average. Its competing phases and elements may have used any of our builds. Put on one zero, their energies agreed within 0.13 meV per atom in nine of ten, but about one magnetic run in fifty ended in another state."}}, "run_times": {"relaxation_and_ground_state": ["The learned potential PET-MAD, first guess at the structure, which DFT may not use (8 atoms): 11 s on 4 vCPUs (Intel Xeon).", "r²SCAN+rVV10 single point, 2 runs (8 atoms): 12 s (48 k-points, spin-polarised) and 15 s (192 k-points) on 4 vCPUs (AMD EPYC).", "r²SCAN+rVV10 relaxation (8 atoms, 48 k-points, 7 steps): 15 s on 4 vCPUs (AMD EPYC).", "r²SCAN+rVV10 single point with band energies, 2 runs (8 atoms, 48 k-points): 9 s (bands at 4 k-points) and 17 s (bands at 76 k-points) on 4 vCPUs.", "Together these used 5.3 vCPU-minutes."]}}